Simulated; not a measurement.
{"formula": "Ca13Zn2", "space_group": "P-1", "property": "relaxed structure and formation energy", "method": {"name": "r²SCAN", "program": "dft", "known_error": "On alloys and other crystals with few anions or none in our tests, it missed measured formation enthalpies by 0.05 eV per atom and volumes by 1.5% on average. Its competing phases and elements may have used any of our builds. Put on one zero, their energies agreed within 0.13 meV per atom in nine of ten, but about one magnetic run in fifty ended in another state."}, "notes": ["A learned potential took the relaxation's first steps, and DFT finished it. No distortion of lower symmetry was looked for, except any that an order of spins or orbitals brings, so the crystal may be unstable against one.", "The hull is built from a list of measured and predicted phases of these elements, in the same method. Most of those were relaxed by a learned potential and then loosely by DFT, which in a few left the potential's cell as it was.", "The states at the Fermi level are averaged over about 0.1 eV.", "A label such as Ca1 counts that element's sites, in the structure's order.", "The formation energy is relative to fcc Ca and hcp Zn.", "Our list of phases has no other structure of this formula, so none was compared.", "r²SCAN can give a metal moments that are too large, or that the real one lacks, and can choose the wrong order."], "caution": "Some of these results are doubtful; see the notes after them.", "values": {"formation_energy_eV_per_atom": -0.032, "energy_above_hull_meV_per_atom": 36, "cohesive_energy_eV_per_atom": 2.03, "band_gap_eV": 0.0, "states_at_fermi_level_per_eV_per_atom": 0.87, "unenhanced_sommerfeld_coefficient_mJ_per_K2_per_mol_of_atoms": 2.04, "density_g_per_cm3": 1.87, "volume_Å3_per_atom": 38.51, "magnetic_order": "ferromagnetic", "kind_of_order_is_decided_in_this_method": false, "net_moment_μB_per_formula_unit": 0.05, "dimensions_of_bonding": 3, "is_polar": false, "nearest_neighbours_Å": {"Ca–Zn": 3.09, "Ca–Ca": 3.6}, "neighbours": {"Ca1": "2 Zn at 3.27 Å (180° apart) and 10 Ca at 3.75 to 4.09 Å", "Ca2": "2 Zn at 3.13 and 3.33 Å and 8 Ca at 3.60 to 4.02 Å", "Ca3": "1 Zn at 3.19 Å and 10 Ca at 3.75 to 4.13 Å", "Ca4": "12 Ca at 3.82 to 4.38 Å and 1 Zn at 4.28 Å", "Ca5 and Ca6": "1 Zn at 3.09 to 3.26 Å and 11 Ca at 3.64 to 4.24 Å", "Ca7": "2 Zn at 3.16 and 3.45 Å and 11 Ca at 3.72 to 4.38 Å", "Zn": "8 Ca at 3.09 to 3.45 Å"}, "lowest_mixture_of_other_formulas": [{"formula": "Ca", "share_of_atoms": 0.6}, {"formula": "Ca2Zn", "space_group": "I4/mmm", "share_of_atoms": 0.4, "formation_energy_eV_per_atom": -0.171, "structure_is_by_analogy": true}], "energy_above_that_mixture_meV_per_atom": 36}, "structure": {"cell": {"a": 7.265, "b": 8.926, "c": 10.084, "alpha": 64.4, "beta": 81.79, "gamma": 79.08}, "sites": [["Ca", "1a", 0, 0, 0], ["Ca", "2i", 0.0311, 0.1935, 0.3422], ["Ca", "2i", 0.1738, 0.6683, 0.3587], ["Ca", "2i", 0.2365, 0.5709, 0.0202], ["Ca", "2i", 0.2876, 0.3569, 0.7531], ["Ca", "2i", 0.4575, 0.0784, 0.1427], ["Ca", "2i", 0.4906, 0.7707, 0.5749], ["Zn", "2i", 0.1957, 0.0644, 0.6712]], "relaxed_in": "r²SCAN", "before_relaxation": {"source": "a calculated one from the Alexandria database", "space_group": "P-1", "cell": {"a": 7.24, "b": 8.819, "c": 10.098, "alpha": 64.24, "beta": 82.75, "gamma": 79.23}, "sites": [["Ca", "1a", 0, 0, 0], ["Ca", "2i", 0.0364, 0.1957, 0.3419], ["Ca", "2i", 0.1761, 0.6616, 0.3601], ["Ca", "2i", 0.2373, 0.5724, 0.02], ["Ca", "2i", 0.2898, 0.3564, 0.7561], ["Ca", "2i", 0.4504, 0.0779, 0.1427], ["Ca", "2i", 0.486, 0.7719, 0.5739], ["Zn", "2i", 0.1953, 0.0651, 0.6698]]}}, "notes_on_the_results": {"notes": ["A rougher run with slight opposed spins ended close enough in energy to parallel spins that those may not be the lowest, so the kind of order isn't decided.", "The relaxed crystal is itself among the listed phases, one from Alexandria."]}, "run_times": {"relaxation_and_ground_state": ["The learned potential PET-MAD, first guess at the structure, which DFT may not use (15 atoms): 12 s on 4 vCPUs (Intel Xeon).", "r²SCAN single point, 8 runs (15 atoms): from 28 s (60 k-points, light settings) to 4.8 min (60 k-points, spin-polarised, light settings) on 4 vCPUs, summing to 25 min.", "r²SCAN single point (15 atoms, 60 k-points, spin-polarised, light settings): 5 s on one H100 GPU.", "r²SCAN relaxation, 2 runs (15 atoms): 4 s (175 k-points, 4 steps) and 7 s (80 k-points, spin-polarised, 5 steps) on one H100 GPU.", "r²SCAN relaxation, 2 runs (15 atoms): 25 s (80 k-points, 6 steps) and 3.8 min (175 k-points, spin-polarised, 2 steps) on 16 vCPUs.", "r²SCAN single point with band energies (15 atoms, 175 k-points, bands at 245 k-points, spin-polarised): 5.7 min on 16 vCPUs (Intel Xeon).", "Together these used 4.3 vCPU-hours and 17 s of an H100."]}}